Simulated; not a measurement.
{"property": "core-level binding energies and their shifts (XPS)", "surface": "Si(100)-(2×1), with one NH₂ and one H on each dimer, and every NH₂ on the same side of the row", "species": "C2H4 (ethylene), after a reaction on the surface. 2 of its C are each bonded to 1 Si of the surface. It has gone into one of the slab's bonds. Within the slab 1 Si–Si bond opened.", "structure_from": "r²SCAN+rVV10 in our DFT code relaxed it, after a search with a learned potential. That search was for the whole adsorbate and met this product on the way, so other products may lie lower, and the barrier to it wasn't calculated. In that functional it lies at -1.33 eV from the clean slab and the free adsorbate.", "series": ["Core levels of the products of the adsorption of C2H4 on Si(100), changing how the surface is ended"], "slab": "The slab was cut from the bulk crystal, with 7 atomic layers and an H-capped back. The lowest 2 layers and their H are held. The top's arrangement is the lowest in DFT of several that annealing with the learned potential PET-MAD-S proposed. Here its cell has 56 Si, 32 H, 4 N and 2 C in all, on 1.18 nm², which makes 0.85 of the added species per nm².", "definition": "A binding energy is the energy that takes one electron out of that atom's core shell, with the other electrons relaxed and the nuclei held, as in the main line of an X-ray photoelectron spectrum (XPS). It counts from the clean face's vacuum level, with the substrate's own lines held where they are on the clean face, as spectra are aligned in practice. A measured spectrum counts from the sample's Fermi level, and so lies several eV lower, so it's the distances between the lines here, the substrate's included, that compare with one. A shift is this line less the other, so that a positive one is a higher binding energy. Its initial-state part is the change in the depth of the shell's Kohn–Sham level without a hole, and its final-state part is the rest, which is negative where the hole is better screened. Satellites, multiplets and vibrations are left out.", "method": "Plane-wave PAW DFT in VASP 6.6.1, in r²SCAN, HSE06 and PBEsol, all on that one structure, with a cutoff of 450 eV, real-space projectors, Gaussian smearing of 0.05 eV, a shifted 2×2 mesh, and the Coulomb kernel cut off across the vacuum. The PAW files are Si_GW, H, N_GW and C. Each energy is the difference of two self-consistent total energies, with and without the hole (ΔSCF). The hole is spherical and has no spin, and the rest of the core is frozen. The runs have no spin. The electron leaves the slab. Our own classical correction turns the thin slab, with a hole in every cell, into a thick solid with one hole. It treats the hole as a charge in a layered dielectric (after Komsa and Pasquarello, Phys. Rev. Lett. 110, 095505, 2013), whose permittivity is the slab's own answer to a field in r²SCAN. With a hole the bands' fillings are held, with few or no empty bands, so VASP's warnings of too few bands and of their order are expected. The energy is minimised until a step gains under 3 meV, or for at most 16 steps (twice, if those still gain over 30), in PBEsol from the ground state's orbitals, and then in each other functional from the last one's. That aims at the state which grows out of the ground state, though where the hole pulls an empty level down, electrons can drift into it. HSE06 took one point of that mesh, plus r²SCAN's change from there to the whole mesh. Charges are Bader's, from critic2, and count the hole's own. They're only a rough guide to a shift, since a hole makes its atom's basin swell, and the border between two atoms of one element moves easily. So a species' gain of Bader electrons overstates what the hole draws from the slab, most of all where its atom is bonded to the surface. A bond here is a distance within about 0.4 Å of the sum of two covalent radii.", "scale": "The calculation gives only differences, so each functional is made to match one measured line of each element, which no shift depends on: C 1s at 290.84 eV in CH4 gas (as given by Wang and Chong, 2025); Si 2p3/2 at 107.1 eV in SiH4 gas (our estimate from the 107.3 eV that Ozaki et al., 2016 give for Si 2p, which we take for the doublet's centre).", "known_errors": "Our lab check was on bare and ended faces of Si, Ge, diamond and SiC, small organic molecules on Si and Ge, and bare III–V faces. r²SCAN missed 31 measured shifts between two lines of one element in one sample by 0.12 eV on average, or 25% of their mean size (HSE06 by 0.12 eV and PBEsol by 0.14 eV), and by 0.6 at most, and had the right sign in 24 of the 25 of 0.2 eV or more. It missed 6 distances between lines of unlike elements by 0.17 eV on average, or 0.06% (HSE06 by 0.16 eV and PBEsol by 0.24 eV), and by 0.3 at most. In a change of those from one species or surface to another it missed by 0.23 eV, or 25% of the changes' mean size. That met our own marks. On the molecules by which we chose the PAW files, r²SCAN's shifts differed on average from those of all-electron PySCF, whose whole core relaxes, by 0.05 eV for C (1%; 10 molecules; 0.03 eV in the final-state part alone) and 0.18 eV for Si (7%; 6 molecules; 0.11 eV in the final-state part alone). In tests on a few insulators and semiconductors, a line moved by 0.03 eV on average and 0.16 at most with the holes twice as far apart, at the same coverage (21 holes, in PBEsol); by 0.03 eV on average and 0.10 at most with a thicker slab (9 holes, in PBEsol); by 0.01 eV on average and 0.08 at most with a finer k-mesh (15 holes, in PBEsol); by 0.03 eV on average and 0.13 at most with a cutoff of 600 eV and exact projectors (9 holes, in r²SCAN). No shift of a surface species from a free molecule was checked against measurements, and such a one also has the error of the face's vacuum level. The lines are for this coverage, and include the field of the species in the other cells. In three PBEsol tests outside metals, a quarter of the coverage moved a line by 0.14 to 0.37 eV, or 14 to 27% of the species' change to the vacuum level. A line also depends on its structure: bonds 0.02 Å shorter moved one molecule's Hf 4f by 0.22 eV.", "substrate": {"about": "Its own lines are of a hole on one atom near the clean slab's middle, which is only 6 Å under its outermost atoms, moved by their initial-state shifts to the mean of that element's atoms there.", "binding_energy_eV": {"Si 2p3/2": {"r²SCAN": 103.25, "HSE06": 103.36, "PBEsol": 103.39}}, "standard_deviation_of_those_atoms'_levels_in_r²SCAN_eV": {"Si": 0.16}, "electronic_permittivity_in_the_slab's_middle_in_r²SCAN": 11.2, "change_of_the_vacuum_level_from_the_clean_face's_in_r²SCAN_eV": -0.24}, "lines": [{"line": "C 1s", "atom": "C1", "which_is": "C in C2H4, bonded to 2 H and C, and to Si of the surface", "atoms_like_it_with_itself": 2, "bond_lengths_ang": {"H": [1.1, 1.1], "C": [1.53], "surface Si": [1.9]}, "height_over_the_clean_face's_outermost_heavy_atom_ang": -0.1, "binding_energy_eV": {"r²SCAN": 288.35, "HSE06": 288.4, "PBEsol": 288.4}, "shifts": [{"from": "free C2H4's C bonded to 2 H and C", "eV": {"r²SCAN": -2.48, "HSE06": -2.45, "PBEsol": -2.53}, "initial-state_part_in_r²SCAN_eV": -0.04, "final-state_part_in_r²SCAN_eV": -2.44}], "in_r²SCAN": {"bader_charge_without_and_with_the_hole_e": [-0.69, -1.32], "species'_gain_of_bader_electrons_with_the_hole": 0.38, "range_of_the_like_atoms'_initial-state_shifts_from_this_one_eV": [0.0, 0.07], "correction_for_the_hole's_images_already_included_eV": 2.61}}, {"line": "Si 2p3/2", "atom": "Si2", "which_is": "surface Si bonded to N and 2 Si, and to C of the species", "atoms_like_it_with_itself": 1, "bond_lengths_ang": {"N": [1.74], "Si": [2.35, 2.4], "species C": [1.9]}, "height_over_the_clean_face's_outermost_heavy_atom_ang": -1.5, "binding_energy_eV": {"r²SCAN": 104.1, "HSE06": 104.17, "PBEsol": 104.12}, "shifts": [{"from": "the substrate's own line", "eV": {"r²SCAN": 0.85, "HSE06": 0.82, "PBEsol": 0.74}, "initial-state_part_in_r²SCAN_eV": 0.29, "final-state_part_in_r²SCAN_eV": 0.56}], "in_r²SCAN": {"bader_charge_without_and_with_the_hole_e": [1.55, 0.39], "correction_for_the_hole's_images_already_included_eV": 2.41}}, {"line": "Si 2p3/2", "atom": "Si3", "which_is": "surface Si bonded to H and 2 Si, and to C of the species", "atoms_like_it_with_itself": 1, "bond_lengths_ang": {"H": [1.5], "Si": [2.34, 2.36], "species C": [1.9]}, "height_over_the_clean_face's_outermost_heavy_atom_ang": -1.6, "binding_energy_eV": {"r²SCAN": 103.76, "HSE06": 103.84, "PBEsol": 103.81}, "shifts": [{"from": "the substrate's own line", "eV": {"r²SCAN": 0.51, "HSE06": 0.48, "PBEsol": 0.42}, "initial-state_part_in_r²SCAN_eV": 0.03, "final-state_part_in_r²SCAN_eV": 0.48}], "in_r²SCAN": {"bader_charge_without_and_with_the_hole_e": [1.29, 0.01], "correction_for_the_hole's_images_already_included_eV": 2.4}}], "agreement_of_the_functionals": {"shifts_whose_sign_they_agree_on": 3, "shifts_whose_sign_they_disagree_on": 0, "their_mean_span": "0.09 eV, or 7% of the shifts' mean size"}, "clean_face's_top_atoms'_binding_energies_in_r²SCAN_eV": ["Si bonded to N and 3 Si, 1.7 Å deep: 103.94", "Si bonded to H and 3 Si, 1.7 Å deep: 103.53", "Si bonded to 4 Si, 2.9 Å deep: 103.11"], "structure": {"about": "In Å, with z along the outward normal. The atoms with lines are numbered, and the rest of the species and the slab's nearest atoms follow.", "cell_ang": [[10.872, 0.0, 0.0], [0.0, 10.872, 0.0], [0.0, 0.0, 22.0]], "atoms": ["C1 0.00 0.00 0.00", "Si2 -1.03 0.78 -1.40", "Si3 1.55 -2.04 -1.51", "C 0.58 -1.41 0.00", "H -0.65 0.12 0.88", "H 0.80 0.73 0.15", "H 1.25 -1.52 0.86", "H -0.21 -2.15 0.15", "H 2.54 -3.03 -0.97", "N -1.85 2.02 -0.49", "Si 0.13 -3.31 -2.87", "Si 0.26 2.07 -2.88", "Si 2.85 -0.54 -2.79", "H -2.24 2.79 -1.01", "Si -2.44 -0.63 -2.72", "H -2.52 1.74 0.22", "H 0.41 3.29 0.16", "H -1.31 -4.57 -0.24", "N 1.39 3.44 -0.04", "Si -1.68 -4.17 -1.63", "Si 1.99 3.03 -1.60", "H -3.39 -1.70 0.70", "H 4.09 0.95 -0.18", "Si 3.72 1.30 -1.59", "H 3.81 -4.04 0.29"]}, "run_times": ["the ground state of a slab in VASP, in PBEsol and then r²SCAN, with its answer to a field (94 atoms): 693 s on 16 vCPUs (AMD EPYC).", "the ground state of a slab in VASP, in PBEsol and then r²SCAN and then HSE06 (94 atoms): 714 s on 16 vCPUs (Intel Xeon).", "a core hole of a slab in VASP, in PBEsol and then r²SCAN, 3 runs (94 atoms): 229 to 340 s each on 16 vCPUs (AMD EPYC, Intel Xeon).", "a core hole of a slab in VASP, in PBEsol and then r²SCAN and then HSE06, 3 runs (94 atoms): 340 to 451 s each on 16 vCPUs (AMD EPYC, Intel Xeon)."]}